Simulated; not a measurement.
{"defect": "W in place of Ga", "passivant": "F", "place": "4.0 Å into the amorphous InGaZnO₄ from interface 1, amorphous InGaZnO₄ under amorphous SiO₂", "stack": "amorphous SiO₂ on amorphous InGaZnO₄ (model 2)", "series": ["F beside W on the Ga site of amorphous InGaZnO₄ in a stack of amorphous SiO₂ on amorphous InGaZnO₄ (model 2), by its depth at interface 1, amorphous InGaZnO₄ under amorphous SiO₂"], "model": "The clean cell has 245 atoms and is 11.0 × 11.0 Å in the plane. It repeats 14 Å of amorphous InGaZnO₄ and 13 Å of amorphous SiO₂, with no vacuum. The periodic stack has 14 Å of amorphous InGaZnO₄ and 13 Å of amorphous SiO₂, with two abrupt interfaces and no hydrogen. Both glasses were melted and quenched together, with walls to keep their cations from mixing, on the learned potential NEP89, and then annealed on the learned potential PET-MAD, while a restraint kept the layers from polarising along the normal. This one was chosen from 8 that r²SCAN relaxed, by their energies, gaps, built-in fields and odd coordinations. r²SCAN aged it by keeping whichever of 280 local disturbances lowered it, and relaxed its atoms and its period at a fixed area. It is one model of many possible local structures.", "method": "Plane-wave PAW DFT in our DFT code, with waves that fade out about a cutoff of 510 eV and end at 561, the one k-point (¼, ¼, ¼) and 0.01 eV of Gaussian smearing. The meta-GGA r²SCAN and the screened hybrid HSE06 each relaxed all the atoms, at a fixed lattice. The learned potential PET-MAD, which knows no charge, relaxed 44 starts of the bare defect and 84 with the passivant, and proposed their forms. Rough neutral single points, and then the relaxed states' orbitals, suggested which charges could be stable with the Fermi level between about -0.3 and 2.9 eV on HSE06's scale below. No charge past ±4 was tried, nor past ±2 in a cell that differs from the clean one only by an O atom or an added H. r²SCAN relaxed the likeliest forms, and any that were built by rule, with the charge +3, +2 or 0 when bare and +2, +1 or 0 with the passivant. In each charge that the bare defect or the passivated one held, it also relaxed any new form among the lowest two that another learned potential found from those forms and 32 or more distortions. For the bare and the passivated defect that search had two rounds, whose starts and forms are counted together, repeats included. The second had more and other distortions, and handed up to twice as many forms to r²SCAN. In the end, in the model of the images, one Gaussian and its dipole were replaced, unless that gave a lower energy, by three Gaussian charges of either sign, at the defect's centre and 4 Å above and below it, which add up to its own and are fitted to the far atoms' potential. The forms were then ranked again. HSE06 relaxed the lowest of them, and further starts. Each charge's lowest state was then solved again with a free spin and a search for lower electronic states. A charge counts only if it stays at the defect, and its periodic images are removed by this study's own solution of Komsa and Pasquarello's model for layered dielectrics. The single points are only of the charges that HSE06 holds. So small a cell can't show a shallow level. A layer's band edges are calculated apart, in the same functional on a k-mesh, and lined up by the potential at its inner atoms. They are the bulk material's, and lack a thin layer's confinement, though a monolayer's are those of the lone sheet. A crystal's have r²SCAN's shift from spin–orbit coupling, which nothing else has, and a glass's lie in the tails of its bands. No energy has vibrations or temperature.", "known_errors": "Against 10 measured activation energies of H₂'s reaction with dangling bonds and of the H's loss, with zero-point terms, HSE06 was 0.35 eV off on average (16% of their size). That missed our marks, but beat predicting no change between like cases. The others' mean misses were: HISS 0.36 eV (17%), r²SCAN 0.39 eV (18%). At the Si and Ge of a channel, its barriers counted from H₂ in the gas were on average 0.33 eV too low (21%), and its energies to free an H atom 0.48 eV too high (18%). Some of the measured barriers count from H₂ dissolved in the oxide, which could move that first error by 0.1 eV (6%) either way. Those are all in Si, SiGe, SiC or SiO₂, and no other material's, passivant's or step's energy was checked. r²SCAN's anharmonic X–H stretches were on average 2.6% from 12 measured ones, some of them on free surfaces. That failed our check, as it did no better between like cases than predicting no change. Against 10 measured levels of dangling bonds at Si and SiC under SiO₂, HSE06 was 0.58 eV off on average (28% of the gap). That failed our check, as it did no better between like cases than predicting no change. On Si its +1/0 levels were on average 0.31 eV too low (28%), and its 0/−1 levels 0.13 eV too high (12%). On SiC those of a C adatom over a second-layer C, which may not be the measured centre, were 2.01 eV too high (62%). Against 46 measured levels of main-group defects in bulk crystals, placed in the middle of such stacks' channels, HSE06 gave a value for 43, and was 0.13 eV off on average (7% of the gap). That missed our marks, but beat predicting no change between like cases. Against 24 measured levels of transition metals placed likewise, HSE06 was 0.18 eV off on average (13% of the gap). That passed our check. Against 9 measured levels in insulators, which are less surely assigned, HSE06 gave a value for 7, and was 0.54 eV off on average (8% of the insulator's calculated gap), mostly too low. That missed our marks, but beat predicting no change between like cases. Against 36 measured valence offsets at insulators, HSE06 was 0.73 eV off on average (36% of their size), mostly too low. That missed our marks, but beat predicting no change between like cases. HSE06's isotropic hyperfine couplings were a median of 22% from 9 measured ones. That missed our marks, but beat predicting no change between like cases. This stack's HSE06 barrier for holes from amorphous InGaZnO₄ into amorphous SiO₂, as a mean over its interfaces, is 0.48 eV (30%) under one laboratory's measurement. A 4×4 k-mesh moved r²SCAN's formation energies of seven defects by up to 0.03 eV (about 1%) in a stack on Si that is 12 Å wide, and a Si vacancy's by 0.18 eV (about 5%) in one of 11 Å. The search for forms had one round unless the method says two, and it can miss a lower one, above all in a glass. After one round, a harder search put some charge over 0.1 eV lower in r²SCAN in 18 of 70 random defects, by 0.55 eV on average (19% of those formation energies) and up to 1.3. After two, a third round did so in 8 of 50 others, by 0.47 eV on average (23% of those formation energies) and up to 1.0. A state with fewer than two unpaired electrons had our DFT code's light search for lower electronic states, and its standard one lowered none of 180 such states. In 139 defects, VASP's r²SCAN levels on the same structures differed by 0.02 eV on average (0.8% of the first layer's HSE06 gap). In 73 cases drawn at random, a wider search from another seed found a passivated form over 0.1 eV lower in r²SCAN for 21, by up to 3.44 eV (74% of its binding energy). In 69 cases, VASP's r²SCAN binding energy on the same structures differed by 0.03 eV on average (0.5%).", "notes": ["The lone interstitial: In HSE06's charge −1 it brings the new bonds In23–F246, In24–O212, In29–O98, In30–F246 and Zn59–O77. Charge +2 and +1 is lower in part of the gap, with holes in a new bond between two of the stack's anions beside the F. At the valence edge only the ion is used, since such a glass can trap holes in that way by itself.", "Bare: In HSE06's charge +3 the stack has rebonded well beyond the defect, and an atom over 5 Å away has moved by over 1 Å. Its energy and levels include that rearrangement.", "Bare: In HSE06 the far atoms' potential fits the model of charge +3 poorly, so its correction is less sure.", "Bare: None of the other charges that were tried gave HSE06 a deep level in that range. This cell can't show a shallow level.", "With the passivant: In HSE06 these atoms have left their sites in the clean stack, by up to 1.9 Å: in charge +2, O78 and O224. The energies and levels of such a charge include that rearrangement.", "With the passivant: In HSE06 the far atoms' potential fits the model of charge +2 poorly, so its correction is less sure.", "With the passivant: None of the other charges that were tried gave HSE06 a deep level in that range. This cell can't show a shallow level.", "The interstitial F that some binding energies count from isn't at the named place in every charge. In HSE06 its charge −1 lies 4.6 Å into the amorphous InGaZnO₄."], "conventions": "Edges, levels and orbitals count from each functional's own valence edge of amorphous InGaZnO₄, where that layer comes nearest to the bare defect, though a lone interstitial inside that layer counts from the edge at its own place. A built-in field makes that edge vary with depth, which moves any energy that changes the charge. A binding energy is what it takes to remove the passivant, and a reaction energy is negative where passivation gives energy off. An energy at an edge or at mid-gap has the Fermi level there in amorphous InGaZnO₄, and each defect in its lowest held charge. Atoms keep their numbers in the clean stack, added ones follow those, and z runs across the layers. Each near atom is at its periodic image nearest the defect, so a bond may cross the cell's edge. An IAO charge is an atom's charge in our DFT code's intrinsic atomic orbitals.", "band_edges_eV": {"HSE06": {"amorphous InGaZnO₄": {"valence": 0.0, "conduction": 2.62}, "amorphous SiO₂": {"valence": -1.45, "conduction": 6.02}}, "HISS": {"amorphous InGaZnO₄": {"valence": 0.0, "conduction": 3.55}, "amorphous SiO₂": {"valence": -1.62, "conduction": 6.92}}, "TASK": {"amorphous InGaZnO₄": {"valence": 0.0, "conduction": 2.47}, "amorphous SiO₂": {"valence": -1.69, "conduction": 6.81}}, "r²SCAN": {"amorphous InGaZnO₄": {"valence": 0.0, "conduction": 1.51}, "amorphous SiO₂": {"valence": -1.44, "conduction": 4.92}}}, "binding_energy_eV": {"against a free F atom": {"at the valence edge": {"HSE06": 2.0, "HISS": 1.67, "r²SCAN": 3.31}, "at mid-gap": {"HSE06": 3.31, "HISS": 3.45, "r²SCAN": 4.06}, "at the conduction edge": {"HSE06": 4.62, "HISS": 5.23, "r²SCAN": 4.82}}, "against interstitial F, as found at one place 7.0 Å into the amorphous InGaZnO₄": {"at the valence edge, with that as the fluoride ion": {"HSE06": 1.24, "r²SCAN": 1.32}, "at mid-gap, with that as the fluoride ion": {"HSE06": 1.24, "r²SCAN": 1.32}, "at the conduction edge, with that as the fluoride ion": {"HSE06": 1.24, "r²SCAN": 1.32}}}, "reaction_energy_at_mid-gap_eV": {"exchanging atoms with F₂ molecules": {"HSE06": -2.53, "HISS": -2.8, "r²SCAN": -3.21}, "from HF, giving off 1/2 H₂": {"HSE06": 0.37, "HISS": 0.24, "r²SCAN": -0.39}}, "effect on the gap of amorphous InGaZnO₄": {"bare, it has the charge +3 across the gap, as a fixed charge or an ionised donor; with the passivant, it has the charge +2 across the gap, as a fixed charge or an ionised donor": ["HSE06", "HISS", "r²SCAN"]}, "lowest_held_charges_as_the_Fermi_level_rises_through_that_gap": {"bare": {"HSE06": ["+3"], "HISS": ["+3"], "TASK": ["+3"], "r²SCAN": ["+3"]}, "passivated": {"HSE06": ["+2"], "HISS": ["+2"], "r²SCAN": ["+2"]}}, "charge_transition_levels_eV": {"bare": "No deep level was found.", "passivated": "No deep level was found."}, "agreement_of_the_functionals": {"spread_of_the_binding_energy_at_mid-gap": "0.75 eV, or 23% of HSE06's binding energy", "all_give_the_reaction_with_the_elements_one_sign": true, "all_give_one_effect_on_the_gap": true}, "bare_at_mid-gap_in_HSE06": [{"charge": "+3", "net_spin_moment_mu_B": 0, "atoms": [{"atom": "W246", "bonds_angstrom": {"O127": 1.739, "O107": 1.793, "O202": 1.897, "O106": 1.933, "O234": 2.082, "O126": 2.246}, "iao_charge": 2.02}, {"atom": "Ga3", "bonds_angstrom": {"O133": 1.895, "O109": 1.899, "O80": 1.922, "O65": 1.955, "O73": 1.966}, "iao_charge": 1.06, "iao_charge_in_the_clean_stack": 1.03}, {"atom": "O127", "bonds_angstrom": {"W246": 1.739, "Ga12": 2.044}, "bond_angles_degrees": [148.4], "iao_charge": -0.57, "iao_charge_in_the_clean_stack": -0.79}, {"atom": "In29", "bonds_angstrom": {"O90": 1.97, "O82": 2.002, "O181": 2.139, "O98": 2.274, "O224": 2.379}, "iao_charge": 1.28, "iao_charge_in_the_clean_stack": 1.25}, {"atom": "O234", "bonds_angstrom": {"Ga5": 1.913, "W246": 2.082, "Zn44": 2.093}, "bond_angles_degrees": [98.2, 111.1, 118.0], "iao_charge": -0.92, "iao_charge_in_the_clean_stack": -0.92}, {"atom": "In32", "bonds_angstrom": {"O82": 1.998, "O126": 2.1, "O105": 2.113, "O222": 2.186}, "bond_angles_degrees": [83.0, 84.3, 93.8, 103.1, 111.7, 158.2], "iao_charge": 1.23, "iao_charge_in_the_clean_stack": 1.21}, {"atom": "O107", "bonds_angstrom": {"W246": 1.793, "Zn60": 1.968, "Zn48": 2.204}, "bond_angles_degrees": [111.5, 112.5, 135.5], "iao_charge": -0.83, "iao_charge_in_the_clean_stack": -1.0}, {"atom": "In34", "bonds_angstrom": {"O98": 2.086, "O183": 2.139, "O78": 2.167, "O192": 2.182, "O222": 2.273}, "iao_charge": 1.29, "iao_charge_in_the_clean_stack": 1.29}], "new_bonds_angstrom": {"Ga3–O73": 1.97, "In29–O98": 2.27, "In32–O222": 2.19, "Zn48–O63": 2.24, "Zn53–O92": 2.12, "O106–W246": 1.93, "O107–W246": 1.79, "O126–W246": 2.25, "O127–W246": 1.74, "O202–W246": 1.9, "O234–W246": 2.08}, "broken_bonds_angstrom": {"Ga3–O127": 3.17, "In29–O234": 3.64, "In32–O107": 3.13, "In34–O82": 3.31, "Zn45–O63": 2.92, "Zn50–O135": 2.72, "Zn53–O73": 3.91}, "largest_move_of_a_host_atom_angstrom": {"within 5 Å": 0.94, "beyond": 1.01}, "localised_orbitals": [{"eV": 3.63, "spin": "both", "filling": 0.0, "share_on_the_near_atoms": 0.83, "largest_shares": {"W246": 0.47, "O127": 0.1}}, {"eV": 3.74, "spin": "both", "filling": 0.0, "share_on_the_near_atoms": 0.78, "largest_shares": {"W246": 0.43, "O107": 0.08}}, {"eV": 4.32, "spin": "both", "filling": 0.0, "share_on_the_near_atoms": 0.62, "largest_shares": {"W246": 0.32, "O127": 0.09, "O107": 0.07}}], "included_correction_for_periodic_images_eV": 0.7}], "passivated_in_HSE06": [{"charge": "+2", "net_spin_moment_mu_B": 0, "atoms": [{"atom": "W246", "bonds_angstrom": {"O127": 1.745, "O107": 1.806, "O202": 1.905, "O106": 1.915, "O234": 2.073, "O126": 2.269}, "iao_charge": 2.02}, {"atom": "F247", "bonds_angstrom": {"Ga17": 1.828, "In33": 2.23}, "bond_angles_degrees": [122.8], "iao_charge": -0.49}, {"atom": "Ga3", "bonds_angstrom": {"O133": 1.887, "O109": 1.89, "O80": 1.922, "O65": 1.97, "O73": 1.975}, "iao_charge": 1.06, "iao_charge_in_the_clean_stack": 1.03}, {"atom": "O127", "bonds_angstrom": {"W246": 1.745, "Ga12": 2.042}, "bond_angles_degrees": [143.4], "iao_charge": -0.58, "iao_charge_in_the_clean_stack": -0.79}, {"atom": "Ga17", "bonds_angstrom": {"F247": 1.828, "O113": 1.855, "O191": 1.873, "O183": 1.898, "O202": 2.083}, "iao_charge": 1.12, "iao_charge_in_the_clean_stack": 1.08}, {"atom": "O78", "bonds_angstrom": {"In34": 2.028, "In29": 2.079, "In33": 2.146}, "bond_angles_degrees": [107.6, 124.3, 124.7], "iao_charge": -0.84, "iao_charge_in_the_clean_stack": -0.81}, {"atom": "In29", "bonds_angstrom": {"O90": 1.983, "O82": 2.073, "O78": 2.079, "O181": 2.168, "O98": 2.275}, "iao_charge": 1.27, "iao_charge_in_the_clean_stack": 1.25}, {"atom": "O224", "bonds_angstrom": {"Si154": 1.628, "Zn44": 1.931, "In28": 2.257}, "bond_angles_degrees": [112.5, 122.5, 123.0], "iao_charge": -1.01, "iao_charge_in_the_clean_stack": -1.04}], "new_bonds_angstrom": {"Ga3–O73": 1.98, "Ga17–F247": 1.83, "In28–O224": 2.26, "In29–O78": 2.08, "In29–O98": 2.28, "In32–O222": 2.17, "In33–F247": 2.23, "Zn53–O92": 2.13, "O106–W246": 1.92, "O107–W246": 1.81, "O126–W246": 2.27, "O127–W246": 1.74, "O202–W246": 1.9, "O234–W246": 2.07}, "broken_bonds_angstrom": {"Ga3–O127": 3.12, "Ga17–O78": 3.89, "In29–O224": 4.23, "In29–O234": 3.95, "In32–O107": 3.15, "In33–O186": 3.08, "In34–O82": 3.68, "Zn45–O63": 2.65, "Zn50–O135": 2.67, "Zn53–O73": 3.9}, "largest_move_of_a_host_atom_angstrom": {"within 5 Å": 1.86, "beyond": 1.0}, "localised_orbitals": [{"eV": 3.92, "spin": "both", "filling": 0.0, "share_on_the_near_atoms": 0.73, "largest_shares": {"W246": 0.42, "O127": 0.1}}, {"eV": 3.99, "spin": "both", "filling": 0.0, "share_on_the_near_atoms": 0.8, "largest_shares": {"W246": 0.46, "O107": 0.12}}, {"eV": 4.31, "spin": "both", "filling": 0.0, "share_on_the_near_atoms": 0.64, "largest_shares": {"W246": 0.32, "O127": 0.08, "O107": 0.05}}], "included_correction_for_periodic_images_eV": 0.28, "near_atoms_angstrom": {"O202": [-1.27, -0.47, -0.79], "O106": [0.44, -0.96, 1.23], "F247": [-0.25, 1.59, 0.56], "W246": [0.25, -1.59, -0.56], "O127": [1.55, -0.69, -1.3], "Ga17": [-1.97, 0.98, 0.53], "In33": [1.25, 0.9, 2.06], "O122": [2.48, 1.19, 0.4], "O113": [-2.4, -0.45, 1.63], "O107": [-0.05, -2.67, -1.98], "O126": [-1.33, -3.05, 0.15], "O215": [0.24, 2.86, -1.74], "O234": [1.48, -3.07, 0.22], "O191": [-2.77, 1.79, -0.97], "Ga12": [3.36, 0.18, -0.93], "Zn44": [1.6, -2.33, 2.16], "In40": [1.86, 3.09, -0.52], "O183": [-2.59, 2.19, 1.85], "O78": [0.74, 2.93, 2.51], "In28": [-1.43, -1.26, 3.52], "O80": [2.96, 1.22, -2.51], "O224": [0.21, -2.81, 3.41], "In34": [-1.16, 3.65, 2.65], "O133": [1.32, 0.78, -4.65], "O65": [1.92, -1.65, -4.26], "Ga3": [2.93, 0.02, -4.01], "O181": [3.47, 3.57, 0.94], "O82": [1.33, 4.97, 0.28], "In29": [2.0, 4.55, 2.2], "O109": [4.47, -0.88, -3.4], "Si154": [0.04, -4.32, 3.99], "O98": [0.06, -5.39, 2.74], "O73": [4.11, 0.66, -5.46], "O90": [3.41, 5.4, 3.3]}}], "higher_forms_with_the_passivant": {"charge +2": {"r²SCAN": [{"eV_higher": 0.52, "net_spin_moment_mu_B": 0, "new_bonds_angstrom": {"Ga3–O73": 1.98, "Ga17–F247": 1.81, "In29–O78": 2.13, "In29–O98": 2.21, "In32–O222": 2.2, "In33–F247": 2.41, "Zn53–O92": 2.14, "O106–W246": 1.91, "O107–W246": 1.82, "O126–W246": 2.28, "O127–W246": 1.75, "O202–W246": 1.92, "O234–W246": 2.07}, "broken_bonds_angstrom": {"Ga3–O127": 3.13, "Ga15–O191": 2.59, "Ga17–O78": 3.73, "In29–O224": 3.17, "In29–O234": 4.17, "In32–O107": 3.17, "In34–O82": 3.55, "Zn50–O135": 2.69, "Zn53–O73": 3.89}}, {"eV_higher": 1.49, "net_spin_moment_mu_B": 0, "new_bonds_angstrom": {"Ga3–O73": 1.98, "Ga17–F247": 1.96, "Ga18–O179": 2.2, "In29–O98": 2.28, "In30–F247": 2.33, "In32–O222": 2.19, "In40–F247": 2.31, "Zn48–O63": 2.3, "Zn53–O92": 2.12, "O106–W246": 1.95, "O107–W246": 1.8, "O126–W246": 2.24, "O127–W246": 1.76, "O202–W246": 1.87, "O234–W246": 2.11}, "broken_bonds_angstrom": {"Ga3–O127": 3.13, "In29–O234": 3.64, "In32–O107": 3.14, "In34–O82": 3.42, "Zn45–O63": 2.81, "Zn50–O135": 2.72, "Zn53–O73": 3.94}}, {"eV_higher": 1.52, "net_spin_moment_mu_B": 0, "new_bonds_angstrom": {"Ga6–O202": 2.12, "In29–O98": 2.31, "In32–O222": 2.25, "O106–W246": 1.92, "O107–W246": 1.78, "O126–W246": 2.23, "O127–W246": 1.93, "O202–W246": 2.07, "O234–W246": 2.15, "W246–F247": 1.96}, "broken_bonds_angstrom": {"In29–O234": 3.69, "In32–O107": 3.26, "In34–O82": 3.03}}, {"eV_higher": 1.75, "net_spin_moment_mu_B": 0, "new_bonds_angstrom": {"Ga5–O127": 2.14, "In32–O222": 2.26, "O106–W246": 1.9, "O107–W246": 1.79, "O126–W246": 2.18, "O127–W246": 1.84, "O202–W246": 1.89, "W246–F247": 1.98}, "broken_bonds_angstrom": {"Ga3–O127": 2.99, "In32–O107": 2.83, "Zn45–O63": 2.75}}, {"eV_higher": 1.79, "net_spin_moment_mu_B": 0, "new_bonds_angstrom": {"Ga5–O127": 2.16, "In32–O222": 2.23, "Zn55–F247": 2.2, "O106–W246": 1.89, "O107–W246": 1.78, "O126–W246": 2.18, "O127–W246": 1.85, "O202–W246": 1.94, "W246–F247": 1.94}, "broken_bonds_angstrom": {"Ga3–O127": 2.96, "In32–O107": 3.12, "Zn45–O63": 2.62}}]}}, "charges_tried_and_not_held_with_the_passivant": {"HSE06": {"+1": "an electron lay in the stack's own empty states, wholly or in part"}, "r²SCAN": {"+1": "an electron lay in the stack's own empty states, wholly or in part", "0": "an electron lay in the stack's own empty states, wholly or in part"}}, "run_times": ["r²SCAN relaxation in our DFT code, 47 runs (245 to 246 atoms): 64 to 1,120 s each on 16 vCPUs (AMD EPYC, AMD EPYC 9755, Intel Xeon, Intel Xeon 6975P-C).", "search of the defect's forms with the learned potential PET-MAD, 6 runs (245 to 246 atoms): 286 to 716 s each on 16 vCPUs (AMD EPYC, Intel Xeon).", "r²SCAN single point with a search for lower states in our DFT code, 8 runs (245 to 246 atoms): 119 to 675 s each on 16 vCPUs (AMD EPYC, Intel Xeon).", "r²SCAN rough single points on the proposed forms in our DFT code, 17 runs (245 to 246 atoms): 85 to 377 s each on 16 vCPUs (AMD EPYC, AMD EPYC 9R45, Intel Xeon, Intel Xeon 6975P-C, Intel Xeon Platinum 8259CL).", "relaxations with a learned potential, and not DFT, 9 runs (245 to 246 atoms): 9 to 19 s each on one shared H100.", "HSE06 relaxation in our DFT code (245 atoms): 499 s on 16 vCPUs (AMD EPYC).", "HSE06 single point with a search for lower states in our DFT code, 4 runs (245 to 246 atoms): 33 to 57 s each on one H200.", "HSE06 relaxation in our DFT code, 5 runs (245 to 246 atoms): 20 to 57 s each on one H200.", "r²SCAN relaxation in our DFT code, 4 runs (245 to 246 atoms): 15 to 36 s each on one H100.", "r²SCAN single point with a search for lower states in our DFT code (246 atoms): 15 s on one H100.", "HSE06 relaxation in our DFT code, 4 runs (246 atoms): 22 to 42 s each on one H100.", "HSE06 single point with a search for lower states in our DFT code, 2 runs (246 atoms): 39 to 45 s each on one H100.", "HISS single point with a search for lower states in our DFT code, 2 runs (245 atoms): 56 to 61 s each on one H200.", "TASK single point with a search for lower states in our DFT code, 2 runs (245 atoms): 170 to 339 s each on 16 vCPUs (AMD EPYC).", "HISS single point with a search for lower states in our DFT code (246 atoms): 61 s on one H100."]}